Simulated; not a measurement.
{"material": "amorphous B₅₂Si₂₂Al₁₆Zn₁₀ oxide", "family": "silicate glasses and oxynitrides", "design": {"base": "B", "second": "Si", "second_percent": 22, "third": "Al", "third_percent": 16, "fourth": "Zn", "fourth_percent": 10, "nitrogen": 0}, "nominal_atomic_percent": {"Al": 6.25, "B": 20.31, "O": 60.94, "Si": 8.59, "Zn": 3.91}, "method": "One cell of this glass, which learned potentials quenched from the melt and DFT then relaxed. One cell's values scatter about the glass's. Springs kept the hot anions from pairing. So fast a quench leaves more disorder than a real glass has, and the composition may really crystallise or unmix. VASP then calculated the cells in r²SCAN+rVV10 at one k-point, without spin. A cell counts as relaxed if no force is over 0.15 eV/Å. A learned potential proposes how the ions follow a strain or a field, and directions in which it slides are pinned. That can leave one cell's modulus a fifth too high. The moduli are Voigt's averages, an upper bound. Neighbours are counted within 1.32 times the cation's usual distance to its three nearest anions, and their means are over the cations. The mean bond length averages each kind of bond's median. The formation energy is from the elements' crystals and molecules, whose runs had their own cutoff and k-meshes, with no correction. The electrons' responses are plain r²SCAN's. The spectrum is of independent electrons on a finer mesh, with the empty bands raised by HSE06's shift. Tauc's line is fitted where α is 30,000 to 200,000 per cm, and no gap is given where it ends well below the cells' lowest transitions. The index is at 633 nm, from ε∞ in a finite field, with that spectrum's dispersion.", "check_against_measurements": {"summary": "Against measurements on dense films and bulk glasses of oxides and oxynitrides, this method's mean error, and its root-mean-square error in a change, were: density 1% low and 5% (45 cases); Young's modulus 18% low and 21% (29 cases); index 1% high and 3% (34 cases); dielectric constant κ 3% low and 37% (76 cases); Tauc gap 13% low and 23% (31 cases, and 1 with no value). Over amorphous materials of all sorts, they were 1% high and 2% for 50 bond lengths, and 1% high and 13% for 53 coordination numbers. No formation energy or thermal conductivity was compared.", "properties": {"density": {"bar": "met", "least_change_taken_as_resolved": "12%"}, "Young's modulus": {"bar": "missed, with an error in a change of 21% (23% among films), against a bar of 11% and 64% for predicting no change", "least_change_taken_as_resolved": "26%"}, "refractive index": {"bar": "missed, with an error in a change of 4.1% among films, against a bar of 3.5% and 19% for predicting no change", "least_change_taken_as_resolved": "7%"}, "dielectric constant κ": {"bar": "missed, with an error in a change of 37% (45% among films), against a bar of 15% and 90% for predicting no change", "least_change_taken_as_resolved": "57%"}, "Tauc gap": {"bar": "missed, with an error in a change of 23%, against a bar of 9% and 39% for predicting no change", "least_change_taken_as_resolved": "26%"}, "mean bond length": {"bar": "missed, with an error in a change of 2.7% among films, against a bar of 2% and 22% for predicting no change", "least_change_taken_as_resolved": "4%"}, "mean coordination number": {"bar": "missed, with an error in a change of 13% (15% among films), against a bar of 10% and 69% for predicting no change", "least_change_taken_as_resolved": "17%"}}}, "atoms_in_the_cell": {"Al": 6, "B": 20, "O": 61, "Si": 9, "Zn": 4}, "density_g_per_cm3": 2.383, "youngs_modulus_gpa": 55.225, "mean_coordination": 3.667, "mean_bond_length_angstrom": 1.595, "formation_energy_ev_per_atom": -2.636, "static_dielectric_constant": 5.254, "refractive_index": 1.517, "tauc_gap_ev": 6.091, "bulk_modulus_gpa": 36.551, "shear_modulus_gpa": 22.122, "electronic_dielectric_constant": 2.273, "hse06_gap_between_levels_at_gamma_ev": 5.298, "failures": [], "structure_from_the_learned_potential": {"cubic_cell_side_angstrom": 10.92, "positions_angstrom": {"Al": [[10.404, 4.849, 7.389], [2.659, 0.122, 3.685], [8.052, 0.433, 6.718], [1.265, 9.239, 0.468], [6.835, 0.665, 9.321], [10.258, 5.75, 10.886]], "B": [[6.929, 2.559, 4.996], [6.068, 7.388, 9.926], [4.528, 10.216, 8.837], [9.041, 2.655, 8.151], [3.639, 9.361, 4.758], [9.839, 10.441, 1.513], [10.728, 10.685, 6.523], [8.482, 1.376, 0.59], [6.305, 9.098, 7.848], [10.714, 6.545, 2.727], [10.795, 8.488, 7.005], [9.078, 2.945, 3.757], [10.249, 8.087, 9.453], [7.823, 4.651, 8.347], [2.887, 0.31, 10.07], [10.489, 6.679, 5.184], [2.697, 2.119, 2.104], [8.787, 3.789, 1.273], [4.362, 5.344, 2.47], [3.906, 6.738, 8.751]], "O": [[9.566, 3.456, 2.595], [1.096, 6.117, 2.688], [7.909, 0.549, 10.649], [0.16, 9.925, 1.599], [10.114, 6.896, 3.885], [8.049, 2.625, 0.883], [6.769, 8.22, 9.063], [1.848, 2.872, 1.586], [4.091, 4.691, 3.636], [4.754, 7.06, 9.788], [3.151, 10.601, 8.79], [6.769, 6.845, 0.076], [0.002, 7.831, 5.863], [10.418, 5.505, 5.771], [4.278, 6.82, 7.455], [7.99, 4.972, 1.375], [3.245, 9.413, 3.468], [9.717, 0.945, 1.217], [1.124, 0.912, 3.806], [7.151, 1.386, 5.611], [9.925, 4.06, 0.384], [10.034, 6.674, 1.545], [4.163, 3.924, 9.008], [3.637, 4.357, 6.121], [0.344, 8.767, 9.936], [6.571, 8.123, 6.724], [3.517, 1.339, 2.687], [7.117, 10.302, 7.839], [2.201, 7.926, 1.051], [4.914, 9.389, 7.839], [9.467, 10.516, 6.145], [5.326, 10.689, 9.773], [8.528, 1.393, 8.111], [3.258, 10.597, 5.402], [8.353, 3.562, 8.963], [1.487, 3.069, 5.307], [2.326, 10.574, 0.12], [6.491, 4.889, 8.499], [10.809, 5.522, 9.057], [5.828, 4.268, 0.006], [1.177, 5.742, 0.08], [10.067, 3.116, 7.421], [5.59, 5.996, 5.414], [2.641, 6.355, 9.065], [7.768, 3.111, 4.057], [5.79, 3.293, 5.251], [1.754, 3.693, 9.737], [3.396, 5.583, 1.548], [6.057, 2.214, 9.073], [3.208, 1.632, 10.144], [1.413, 4.707, 7.458], [2.639, 2.353, 7.589], [9.372, 7.277, 10.156], [8.608, 5.494, 7.626], [5.648, 5.709, 2.211], [8.7, 9.748, 1.661], [4.317, 8.333, 5.308], [0.582, 0.896, 6.326], [9.915, 2.269, 4.622], [0.554, 9.696, 7.142], [9.946, 8.087, 8.04]], "Si": [[2.016, 6.391, 1.36], [2.281, 3.668, 6.573], [5.18, 7.336, 6.229], [1.493, 5.246, 9.313], [4.847, 4.58, 5.074], [5.727, 3.719, 9.402], [0.496, 1.841, 4.948], [2.983, 2.856, 9.154], [6.535, 5.401, 0.903]], "Zn": [[10.914, 2.59, 1.322], [2.456, 0.263, 7.042], [8.755, 8.055, 1.003], [8.092, 7.293, 7.863]]}}, "structure_relaxed_by_dft": {"cubic_cell_side_angstrom": 10.919, "positions_angstrom": {"Al": [[10.427, 4.85, 7.382], [2.571, 0.022, 3.701], [8.063, 0.429, 6.719], [1.267, 9.245, 0.455], [6.845, 0.701, 9.289], [10.257, 5.76, 10.859]], "B": [[6.939, 2.563, 5.009], [6.095, 7.419, 9.949], [4.539, 10.226, 8.832], [9.036, 2.664, 8.169], [3.579, 9.288, 4.788], [9.845, 10.429, 1.483], [10.757, 10.686, 6.542], [8.462, 1.39, 0.602], [6.317, 9.099, 7.855], [10.66, 6.556, 2.694], [10.809, 8.484, 6.957], [9.089, 2.977, 3.786], [10.255, 8.094, 9.423], [7.832, 4.673, 8.323], [2.899, 0.32, 10.067], [10.471, 6.657, 5.151], [2.65, 1.975, 2.065], [8.781, 3.806, 1.309], [4.347, 5.339, 2.468], [3.932, 6.735, 8.774]], "O": [[9.586, 3.469, 2.615], [1.056, 6.146, 2.673], [7.881, 0.582, 10.646], [0.185, 9.956, 1.596], [10.041, 6.847, 3.86], [8.039, 2.64, 0.922], [6.792, 8.242, 9.079], [1.829, 2.77, 1.563], [4.126, 4.659, 3.63], [4.793, 7.054, 9.814], [3.159, 10.608, 8.784], [6.814, 6.903, 0.122], [10.885, 7.834, 5.806], [10.472, 5.49, 5.762], [4.312, 6.797, 7.481], [7.98, 4.986, 1.445], [3.069, 9.275, 3.531], [9.708, 0.947, 1.209], [1.082, 0.89, 3.85], [7.179, 1.387, 5.613], [9.902, 4.079, 0.392], [10.006, 6.706, 1.496], [4.168, 3.963, 9.04], [3.649, 4.378, 6.118], [0.338, 8.775, 9.931], [6.591, 8.109, 6.741], [3.442, 1.163, 2.646], [7.114, 10.31, 7.832], [2.204, 7.926, 1.025], [4.92, 9.371, 7.854], [9.491, 10.516, 6.186], [5.338, 10.723, 9.758], [8.504, 1.403, 8.123], [3.25, 10.571, 5.394], [8.333, 3.58, 8.966], [1.504, 3.069, 5.32], [2.332, 10.578, 0.113], [6.496, 4.919, 8.464], [10.821, 5.528, 9.043], [5.886, 4.325, 10.899], [1.169, 5.741, 0.076], [10.075, 3.12, 7.452], [5.616, 5.984, 5.416], [2.66, 6.367, 9.09], [7.777, 3.15, 4.084], [5.786, 3.275, 5.274], [1.756, 3.695, 9.742], [3.354, 5.558, 1.568], [6.047, 2.244, 9.042], [3.231, 1.642, 10.142], [1.434, 4.713, 7.47], [2.675, 2.373, 7.596], [9.36, 7.269, 10.093], [8.631, 5.494, 7.593], [5.615, 5.76, 2.19], [8.709, 9.721, 1.591], [4.321, 8.31, 5.341], [0.595, 0.918, 6.372], [9.92, 2.313, 4.664], [0.608, 9.672, 7.098], [9.958, 8.105, 8.003]], "Si": [[2.0, 6.397, 1.357], [2.303, 3.68, 6.576], [5.199, 7.316, 6.244], [1.509, 5.255, 9.315], [4.866, 4.574, 5.077], [5.742, 3.752, 9.388], [0.492, 1.852, 4.985], [3.001, 2.874, 9.165], [6.551, 5.437, 0.927]], "Zn": [[10.892, 2.594, 1.312], [2.488, 0.271, 7.036], [8.641, 8.02, 0.923], [8.119, 7.298, 7.861]]}}, "run_times": ["melt and quench on the learned potential PET-MAD-S 1.6 (with VASP's single points, to correct its pressure), 6 runs (97 to 102 atoms): 3,743 to 3,987 s each on 4 vCPUs (Intel Xeon).", "r²SCAN+rVV10 relaxation in VASP, 6 runs (97 to 102 atoms): 630 to 1,881 s each on 16 vCPUs (AMD EPYC, Intel Xeon).", "r²SCAN response to a field in VASP, 4 runs (97 to 102 atoms): 660 to 1,943 s each on 16 vCPUs (AMD EPYC, Intel Xeon).", "r²SCAN+rVV10 force constants in VASP, 4 runs (97 to 102 atoms): 1,220 to 1,650 s each on 16 vCPUs (AMD EPYC, Intel Xeon).", "r²SCAN+rVV10 elastic constants in VASP, 6 runs (97 to 102 atoms): 1,466 to 2,540 s each on 16 vCPUs (AMD EPYC, Intel Xeon).", "HSE06 levels in VASP, 4 runs (97 to 102 atoms): 102 to 390 s each on 16 vCPUs (AMD EPYC, Intel Xeon).", "r²SCAN optical spectrum in VASP, 4 runs (97 to 102 atoms): 314 to 499 s each on 16 vCPUs (AMD EPYC, Intel Xeon).", "r²SCAN response to a field in VASP (again, by damped steps, as the Born charges had missed their sum rule) (100 atoms): 2,029 s on 16 vCPUs (AMD EPYC)."]}